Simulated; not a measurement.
{"formula": "GaAl3N4", "space_group": "Pmn2_1", "property": "relaxed structure and formation energy", "method": {"name": "r²SCAN", "program": "dft", "known_error": "On compounds other than oxides and halides in our tests, it missed measured formation enthalpies by 0.06 eV per atom and volumes by 1.6% on average. Its competing phases and elements may have used one too. Put on one zero, their energies agreed within 0.13 meV per atom in nine of ten, but about one magnetic run in fifty ended in another state."}, "notes": ["A learned potential took the relaxation's first steps, and DFT finished it. No distortion of lower symmetry was looked for, except any that an order of spins or orbitals brings, so the crystal may be unstable against one.", "The hull is built from a list of measured and predicted phases of these elements, in the same method. Most of those were relaxed by a learned potential and then loosely by DFT, which in a few left the potential's cell as it was.", "A label such as Al1 counts that element's sites, in the structure's order.", "The formation energy is relative to α-Ga, fcc Al and N₂ molecules.", "The gap in r²SCAN is typically 20 to 30% too narrow, by our tests."], "values": {"formation_energy_eV_per_atom": -1.385, "energy_above_hull_meV_per_atom": 2, "cohesive_energy_eV_per_atom": 5.48, "band_gap_eV": 4.18, "gap_is_direct": true, "least_direct_gap_eV": 4.18, "density_g_per_cm3": 4.03, "volume_Å3_per_atom": 10.65, "magnetic_order": "none", "dimensions_of_bonding": 3, "is_polar": true, "nearest_neighbours_Å": {"Al–N": 1.88, "Ga–N": 1.95}, "neighbours": {"Ga": "4 N (3 at 1.95 and 1 at 1.96 Å) [GaN₄ tetrahedron]", "Al1": "4 N (2 at 1.88, 1 at 1.89 and 1 at 1.90 Å) [AlN₄ tetrahedron]", "Al2": "4 N (3 at 1.89 and 1 at 1.90 Å) [AlN₄ tetrahedron]", "N1": "3 Al at 1.89 Å and 1 Ga at 1.96 Å", "N2": "3 Al (2 at 1.89 and 1 at 1.90 Å) and 1 Ga at 1.95 Å", "N3": "3 Al (1 at 1.88, 1 at 1.89 and 1 at 1.90 Å) and 1 Ga at 1.95 Å"}, "shortest_distances_of_other_pairs_Å": {"Al–Al": 3.09, "Ga–Al": 3.1}, "lowest_mixture_of_other_formulas": [{"formula": "AlN", "space_group": "P6_3mc", "share_of_atoms": 0.75, "formation_energy_eV_per_atom": -1.631, "structure_is_from": "the Materials Project"}, {"formula": "GaN", "space_group": "P6_3mc", "share_of_atoms": 0.25, "formation_energy_eV_per_atom": -0.653, "structure_is_from": "the Materials Project"}], "energy_above_that_mixture_meV_per_atom": 2}, "measured": ["Measured on Al0.75Ga0.25N (alloy, wurtzite, P63mc): band gap 5.25 eV (film, 300 K, deep-UV photoluminescence).", "Measured on Al3GaN4 (alloy, P63mc): band gap 5.2 eV (film, doped, 295 K, photoluminescence)."], "structure": {"cell": {"a": 6.248, "b": 5.41, "c": 5.039}, "sites": [["Ga", "2a", 0, 0.1661, 0], ["Al", "2a", 0, 0.8314, 0.4996], ["Al", "4b", 0.2499, 0.3339, 0.4995], ["N", "2a", 0, 0.1651, 0.3899], ["N", "2a", 0, 0.8248, 0.876], ["N", "4b", 0.2444, 0.6631, 0.3758]], "relaxed_in": "r²SCAN", "before_relaxation": {"source": "a calculated one from the Alexandria database", "space_group": "Pmn2_1", "cell": {"a": 6.296, "b": 5.453, "c": 5.079}, "sites": [["Ga", "2a", 0, 0.1661, 0], ["Al", "2a", 0, 0.8312, 0.4995], ["Al", "4b", 0.2498, 0.3339, 0.4994], ["N", "2a", 0, 0.1649, 0.3905], ["N", "2a", 0, 0.8242, 0.8758], ["N", "4b", 0.244, 0.6628, 0.3756]]}}, "notes_on_the_results": {"notes": ["Through its 4 N, Ga shares corners with 12 Al. Through its 4 N, each Al shares corners with 4 Ga and 8 Al (Al–N–Al 110 to 112°).", "Another structure of this formula, one from the Materials Project in space group Pm, lies 2 meV per atom above the crystal, which counts as a tie, and has nearly the same volume.", "The relaxed crystal is itself among the listed phases, one from Alexandria.", "No moments survive from a start with parallel spins.", "The band gap is direct, at Γ."]}, "run_times": {"relaxation_and_ground_state": ["The learned potential PET-MAD, first guess at the structure, which DFT may not use (16 atoms): 9 s on 4 vCPUs (Intel Xeon).", "r²SCAN single point, 2 runs (16 atoms): 11 s (54 k-points, spin-polarised) and 14 s (240 k-points) on 4 vCPUs (AMD EPYC).", "r²SCAN relaxation (16 atoms, 54 k-points, 4 steps): 8 s on 4 vCPUs (AMD EPYC).", "r²SCAN single point with band energies (16 atoms, 54 k-points, bands at 93 k-points): 9 s on 16 vCPUs (AMD EPYC).", "r²SCAN single point with band energies (16 atoms, 54 k-points, bands at 4 k-points): 10 s on 4 vCPUs (AMD EPYC).", "Together these used 5.9 vCPU-minutes."]}}